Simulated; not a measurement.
{"formula": "Mn2VAl", "space_group": "Fm-3m", "property": "phonon-limited electrical resistivity", "method": {"name": "An attempt at harmonic phonons and their coupling to each spin's electrons by linear response in PBEsol, without spin–orbit coupling, and then at the Boltzmann equation with the spins held as they came out, whose result our own script scales to the converged plasma energies", "program": "dft"}, "notes": ["Magnons and disorder of the spins are left out. They add to the resistivity and mix the two spins' currents, the more so the nearer the ordering temperature is, which isn't calculated here.", "These numbers are for spins that are held in order, which can itself make directions differ. If the real crystal orders only below 300 K, or not at all, then at 300 K its current isn't polarised, and any disordered moments may scatter more than the phonons do.", "It's in PBEsol since the DFT code's linear response in r²SCAN doesn't take magnets.", "The remaining notes are on the crystal's structure and ground state.", "r²SCAN can give a metal moments that are too large, or that the real one lacks, and can choose the wrong order.", "r²SCAN's large moments on Mn made several metals' volumes over 5% too large in our tests."], "caution": "Some of these results are doubtful; see the notes after them.", "structure": {"cell": {"a": 6.055}, "sites": [["Mn", "8c", 0.25, 0.25, 0.25], ["V", "4a", 0, 0, 0], ["Al", "4b", 0.5, 0.5, 0.5]], "relaxed_in": "r²SCAN", "starting_structure": "a calculated one from the Materials Project"}, "values": {"resistivity_300K_microohm_cm": null}, "measured": ["The measured Curie temperature is about 760 K, by magnetisation measurements (quoted by Şaşıoğlu et al., arXiv:cond-mat/0504679, 2005)."], "ground_state": {"method": "r²SCAN", "program": "dft", "energy_above_hull_meV_per_atom": 0, "magnetic_order": "ferrimagnetic"}, "notes_on_the_results": {"notes": ["No value is given. PBEsol loses or turns 62% of its moments, so the response would be of another state than the ground state's. Either state may be the real one.", "The run's numbers follow all the same. They may be far off.", "The DFT code relaxed the crystal again in PBEsol, starting from the ground state's magnetic order, where its volume is 14.7% smaller. The moments within its atoms' spheres are 63% below the ground state's, and its net moment is 1.98 μB per formula unit, against the ground state's 4.18. Linear response gave its harmonic phonons and their coupling to each spin's electrons, on a mesh that stands for a supercell 12 Å wide.", "With the spins held as they came out, the Boltzmann equation gives a perfect crystal 29.8 μΩ cm from phonons at 300 K. The mean free path, weighted by the current, is 35.5 nm.", "Carriers, in PBEsol: those of the majority spin have a plasma energy of 0.62 eV and 0.026 states per eV per atom, with λ = 0.020 and λ_tr = 0.019. Those of the minority have a plasma energy of 2.99 eV and 0.68 states per eV per atom, with λ = 0.52 and λ_tr = 0.54. λ_tr counts each collision by how much it turns the current.", "By Ziman's formula, each spin's conductivity goes as its plasma energy squared over λ_tr. If only phonons scatter, and no collision flips a spin, the current's spin polarisation is then +9%.", "One spin has only small pockets, whose carriers have few states of that spin to scatter to. By Ziman's formula they carry 55% of the current and give 97% of the mean free path, and the other spin's own path is 2.03 nm. Such pockets depend much on the functional, and collisions that flip a spin would shorten their carriers' paths most. The resistivity rests on them too, and may be far too low. So the mean free path and the polarisation aren't among the values.", "By Drude's formula, the resistivity is scaled from the plasma energies on the Fermi surface's mesh to the converged ones. On half as many points along each axis of that mesh, it differs by 2%. For any spin that carries much of the current, the full mesh's density of states is within 3% of the converged one. The phonons' own mesh wasn't refined. The phonons were calculated directly at none of the wavevectors that would double the primitive cell, so an instability there could be missed."], "on_the_method": {"known_error": "It leaves out magnons and disorder of the spins, and in our tests it gave 0.24 to 0.79 times the measured resistivities of seven magnets that are ordered at 300 K, and Fe's current a polarisation of 21%, against 77% measured in a film (arXiv:2412.20531). Those runs had passed the checks that this one failed."}}, "run_times": {"this_property": ["PBEsol single point (4 atoms, 6×6×6 k-mesh, spin-polarised): 6 s on 4 vCPUs (AMD EPYC).", "PBEsol relaxation, 2 runs (4 atoms, spin-polarised): 7 s (9×9×9 k-mesh, 5 steps) and 16 s (16×16×16 k-mesh, 4 steps) on 4 vCPUs (AMD EPYC).", "PBEsol DFPT electron–phonon coupling with its ground state and Boltzmann resistivity (4 atoms, 9×9×9 k-mesh, 3×3×3 q-mesh, 24×24×24 fine k- and q-mesh, spin-polarised): 4.7 min on 16 vCPUs (AMD EPYC).", "Together these used 77 vCPU-minutes."]}}